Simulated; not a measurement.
{"formula": "LaPmO2Br2", "space_group": "P4mm", "property": "refractive index and optical absorption", "method": {"name": "r²SCAN+rVV10 by independent particles, moved to HSE06's gap, without excitons, local fields, phonons or spin–orbit coupling", "program": "our DFT code", "known_error": "We have no test with 4f electrons held in the core, and in our tests on 54 other crystals with direct gaps over 1.2 eV, it missed the refractive index measured below the gap by 3% on average."}, "notes": ["The 4f electrons of Pm are held in the core, so every transition from or to them is missing, and the real crystal can absorb light below these onsets. r²SCAN+rVV10 misplaces the f levels of La, so the transitions from or to them are unreliable.", "The remaining notes are on the crystal's structure and ground state.", "Pm is calculated as trivalent, with its 4f electrons held in the core, so their moment and levels are left out. Its PAW file is pslibrary's, regenerated with an added f projector that was set by agreement with VASP.", "The gap in r²SCAN+rVV10 is usually too narrow, but the 4f levels that are left out, above all Pr's and Tb's, can really lie inside a wide gap, and make the real one narrower still."], "caution": "The crystal's structure or ground state is in some doubt; see the notes after the results.", "structure": {"cell": {"a": 4.077, "c": 7.449}, "sites": [["La", "1a", 0, 0, 0], ["Pm", "1b", 0.5, 0.5, 0.3172], ["O", "2c", 0.5, 0, 0.1637], ["Br", "1a", 0, 0, 0.518], ["Br", "1b", 0.5, 0.5, 0.796]], "relaxed_in": "r²SCAN+rVV10", "starting_structure": "a calculated one from the Open Quantum Materials Database"}, "values": {"refractive_index_at_long_wavelengths": 2.05, "electronic_permittivity": 4.21, "refractive_index_at_589_nm": 2.09, "refractive_index_at_589_nm_by_polarisation": {"across c": 2.11, "along c": 2.06}, "birefringence_at_long_wavelengths": 0.048, "birefringence_at_589_nm": 0.049, "abbe_number": 37, "onset_of_direct_absorption_at_1_per_μm_eV": 5.88, "onset_above_band_gap_eV": 0.53, "onset_of_direct_absorption_at_10_per_μm_eV": 6.33, "direct_absorption_at_589_nm_per_μm": 0, "efficiency_of_an_ideal_solar_cell_0.5_μm_thick_by_direct_absorption_percent": 0.0}, "ground_state": {"method": "r²SCAN+rVV10", "program": "our DFT code", "energy_above_hull_meV_per_atom": 5, "magnetic_order_without_4f_moments": "none"}, "notes_on_the_results": {"notes": ["Every transition is moved up by 0.98 eV, which makes the least direct gap 5.35 eV, as in HSE06. That is also its band gap.", "The transition across r²SCAN+rVV10's least direct gap, at Γ, is weak: its Kane energy 2|p|²/m is 0.14 eV, as a mean over polarisations (0.21 across c and 0.00 along c). That is summed over the 2 transitions within about 0.03 eV of the lowest. The first transition at that point whose mean Kane energy is 1 eV or more lies 1.57 eV higher.", "Direct absorption that is under 1 per μm, but can still matter in a thick piece, begins at the least direct gap of 5.35 eV.", "Some polarisation reaches 1 per μm at 5.78 eV, and at 6.14 eV all of them do, a spread of 0.35 eV. By axis, it is first reached at 5.78 eV across c and 6.14 eV along c.", "Up to 12 eV, the mean ε₂, smoothed by 0.1 eV, has a peak of 7.3 at 8.9 eV.", "The onsets share the error of HSE06's gap. In our tests on crystals other than halides to which it gave 4 to 6 eV, HSE06 missed 14 measured band gaps by 0.4 eV on average, nearly always too narrow, and 28 edges of absorption by as much, either way.", "The remaining notes are on the crystal's structure and ground state.", "The crystal's strongest bonds, judged by their lengths, formed layers before its relaxation, and now form a three-dimensional network."]}, "run_times": {"this_property": ["Our DFT code, HSE06 single point with band energies (6 atoms, 75 k-points, bands at 2 k-points): 26 s on 16 vCPUs (Intel Xeon).", "Our DFT code, r²SCAN+rVV10 single point with independent-particle optics (6 atoms, 128 k-points, 66 bands, k·p interpolation between the k-points): 30 s on 4 vCPUs (Intel Xeon).", "Our DFT code, r²SCAN+rVV10 single point with independent-particle optics (6 atoms, 128 k-points, 1 k-point for the optics, 31 empty bands): 15 s on 4 vCPUs (Intel Xeon).", "Together these used 9.9 vCPU-minutes."]}}